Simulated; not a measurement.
{"formula": "Cs2ZnHfS4", "space_group": "Fddd", "property": "band gap", "method": {"name": "HSE06, without phonons or spin–orbit coupling, but for the values that name the coupling", "program": "dft", "known_error": "In our tests on crystals other than halides to which it gave 4 to 6 eV, HSE06 missed 14 measured band gaps by 0.4 eV on average, nearly always too narrow, and 28 edges of absorption by as much, either way."}, "notes": ["The change that spin–orbit coupling makes to the gap is from HSE06 made self-consistent with it."], "values": {"band_gap_eV": 4.24, "gap_type": "direct", "valence_top_at": "Γ", "conduction_bottom_at": "Γ", "least_direct_gap_eV": 4.24, "band_gap_with_spin_orbit_eV": 4.24, "least_direct_gap_with_spin_orbit_eV": 4.24}, "structure": {"origin_choice": 2, "cell": {"a": 5.866, "b": 13.95, "c": 24.883}, "sites": [["Cs", "16g", 0.125, 0.125, 0.4478], ["Zn", "8a", 0.125, 0.125, 0.125], ["Hf", "8b", 0.125, 0.125, 0.625], ["S", "32h", 0.123, 0.2798, 0.3227]], "relaxed_in": "r²SCAN+rVV10", "starting_structure": "a calculated one from the Alexandria database"}, "ground_state": {"method": "r²SCAN+rVV10", "program": "dft", "energy_above_hull_meV_per_atom": 60, "band_gap_eV": 3.63, "band_gap_with_spin_orbit_eV": 3.62, "magnetic_order": "none"}, "run_times": {"this_property": ["HSE06 single point with band energies, 2 runs (16 atoms): 18 s (12 k-points, bands at 1 k-point) and 42 s (15 k-points, bands at 7 k-points) on 16 vCPUs.", "HSE06+SOC single point with band energies (16 atoms, 12 k-points, bands at 1 k-point): 85 s on 32 vCPUs (Intel Xeon).", "Together these used 61 vCPU-minutes."]}}